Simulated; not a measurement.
{"formula": "Mg5Au4Ga", "space_group": "P4/mmm", "property": "electric field gradients and quadrupole couplings", "method": {"name": "r²SCAN", "program": "dft", "known_error": "In our tests on 74 crystals, 83 quadrupole couplings of various elements lay typically 10% from the measured ones, and within 25% four times in five, though small ones can be far off."}, "notes": ["Spin–orbit coupling is left out, which can move the gradients at and beside Au. In our tests it moved some heavy elements' by next to nothing, and Bi's in Bi₂Se₃ by over half."], "caution": "Some of these results are doubtful; see the notes after them.", "structure": {"cell": {"a": 3.302, "c": 16.236}, "sites": [["Mg", "1a", 0, 0, 0], ["Mg", "2g", 0, 0, 0.1985], ["Mg", "2g", 0, 0, 0.3949], ["Au", "2h", 0.5, 0.5, 0.0997], ["Au", "2h", 0.5, 0.5, 0.2991], ["Ga", "1d", 0.5, 0.5, 0.5]], "relaxed_in": "r²SCAN", "starting_structure": "a calculated one from the Alexandria database"}, "values": {"sites": null}, "ground_state": {"method": "r²SCAN", "program": "dft", "energy_above_hull_meV_per_atom": 20, "magnetic_order": "none"}, "notes_on_the_results": {"notes": ["The gradients are for atoms at rest. Vzz is the tensor's principal value of largest size, in 10²¹ V/m², and η its asymmetry. C_Q is the size of eQVzz/h, for ¹⁹⁷Au, which has spin 3/2 and Q = +547 mb (Stone, IAEA, INDC(NDS)-0833, 2021). A site's number counts its element's sites in the structure's order. None is given as a value, since a gradient at Au didn't settle.", "The gradient at Au1 didn't settle, since its Vzz of about −1.16 changes by 0.58 on a coarser mesh of k-points.", "The gradient at Au2 didn't settle, since its Vzz of about −0.46 changes by 0.26 on a coarser mesh of k-points.", "Vzz at other sites: Mg1 −0.07, Mg2 +0.01, Mg3 under 0.005 in size, Ga +0.06.", "At another element's site that isn't called unsure, a coarser mesh of k-points may change the gradient by up to a quarter, or by 0.04 × 10²¹ V/m² where it is small."]}, "run_times": {"this_property": ["r²SCAN single point with electric field gradients (10 atoms, 2,352 k-points, 800 eV cutoff): 41 s on 16 vCPUs (AMD EPYC).", "r²SCAN single point with electric field gradients (10 atoms, 1,024 k-points, 800 eV cutoff): 59 s on 4 vCPUs (AMD EPYC).", "Together these used 15 vCPU-minutes."]}}